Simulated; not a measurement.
{"formula": "Rh3ZnIn3", "space_group": "R-3m", "property": "surface energy and work function", "of": {"face": "(1 1 -2 0)", "terminations": ["RhZnIn, with Rh2In2 at 2.20 Å beneath it as cut", "Rh2In2, with RhZnIn at 2.20 Å beneath it as cut"]}, "method": {"name": "r²SCAN on a slab", "program": "dft", "known_error": "In our r²SCAN tests, work functions were 0.2 eV too low on average and up to 0.7 (37 faces of 16 crystals), and five elements' mean surface energies within 21% of measurement; compounds' are untested."}, "notes": ["The surface stress is rough: in our test on one face of a metal, it went from 0.8 to 1.9 N/m with the mesh and the thickness.", "The slab's two sides differ, so its energy and stress are their means, and any pair of numbers is in the order of the terminations.", "The slab is bare and stoichiometric. A learned potential (PET-OMat) chose its cut and starting positions, from which r²SCAN relaxed it, with its middle held. A reconstruction may have been missed, and no other thickness was tried."], "caution": "Some of these results are doubtful; see the notes after them.", "structure": {"cell": {"a": 8.815, "c": 5.479}, "sites": [["Rh", "9d", 0.5, 0, 0.5], ["Zn", "3a", 0, 0, 0], ["In", "9e", 0.5, 0, 0]], "relaxed_in": "r²SCAN", "starting_structure": "a calculated one from the Alexandria database", "slab": {"atoms": 21, "thickness_A": 13.2, "surface_cell": {"a": 5.41, "b": 5.48, "gamma": 70.3}}}, "values": {"mean_surface_energy_J_per_m2": 1.17, "work_function_eV": [4.57, 4.53], "mean_tensile_surface_stress_averaged_over_directions_N_per_m": 2.4, "outer_atoms_move_out_from_slab_middle_A": [{"Zn": -0.12, "Rh": -0.16, "In": 0.21}, {"Rh": -0.15, "In": 0.19}]}, "ground_state": {"method": "r²SCAN", "program": "dft", "energy_above_hull_meV_per_atom": 38, "magnetic_order": "ferromagnetic"}, "notes_on_the_results": {"notes": ["The slab loses the crystal's weak moments, of up to 0.16 μB, so its energy is counted from the crystal without them. A run can lose moments even where they would lower its energy, so a slab with moments may be lower.", "The cut breaks 14.3 Rh–In (2.70 Å), 7.2 In–In (3.13 Å), 7.2 Rh–Rh (3.13 Å), 7.2 Rh–Zn (2.70 Å) and 7.2 Zn–In (3.13 Å) bonds per nm², for the two new faces together.", "The remaining notes are on the crystal's structure and ground state.", "DFT often gives a metal weak moments that the real one lacks, so this one's may not be real."]}, "run_times": {"this_property": ["The learned potential PET-OMat, first guess at the structure, which DFT may not use (7 atoms): 15 s on 4 vCPUs (AMD EPYC).", "The learned potential PET-OMat, screening and relaxations of candidate slabs, 3 runs (at most 96 atoms): from 40 s (1 face) to 2.7 min (12 faces) on 16 vCPUs (AMD EPYC), summing to 4.1 min.", "r²SCAN relaxation in a fixed cell, 10 runs (spin-polarised, cell with vacuum): from 47 s (21 atoms, 49 k-points, 5 steps) to 3.8 min (56 atoms, 21 k-points, 4 steps) on 16 vCPUs, summing to 18 min.", "r²SCAN single point, 10 runs: from 20 s (7 atoms, 1,500 k-points, spin-polarised) to 4.8 min (56 atoms, 40 k-points, cell with vacuum) on 16 vCPUs, summing to 17 min.", "r²SCAN single point, 3 runs (7 atoms): from 77 s (1,500 k-points) to 2.7 min (1,820 k-points) on 4 vCPUs (Intel Xeon), summing to 6.2 min.", "Together these used 11 vCPU-hours.", "These runs were for 5 cuts of its faces together."]}}